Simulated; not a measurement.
{"material": "amorphous Al₈₂Si₁₈ oxide", "nominal_atomic_percent": {"Al": 31.66, "O": 61.39, "Si": 6.95}, "how_its_cells_were_made": "The learned potential PET-MAD-S 1.6 cooled 6 melts of about 101 atoms (starting temperature 3100 to 3700 K) at 69 to 82 K/ps, with its pressure corrected to DFT's, to 45% of their starting temperature, and then to 300 K in a few ps. VASP, in r²SCAN+rVV10 without spin, then relaxed each glass's atoms and volume at 0 K. Springs kept the hot anions from pairing. So fast a quench leaves more disorder than a real glass has, and the composition may really crystallise or unmix.", "cell": "Number 2 of 6. One cell's values scatter about the glass's.", "atoms_in_the_cell": {"Al": 32, "O": 62, "Si": 7}, "structure": {"method": "A learned potential's quench, last relaxed in r²SCAN+rVV10 by our DFT code.", "cubic_cell_side_angstrom": 10.583, "positions_angstrom": {"Al": [[7.97, 1.77, 1.52], [2.57, 0.26, 5.6], [4.46, 8.54, 4.21], [6.31, 1.54, 8.21], [4.5, 3.02, 6.0], [8.03, 7.33, 1.69], [1.14, 10.56, 0.58], [5.57, 3.61, 0.77], [3.0, 1.41, 2.68], [8.04, 5.19, 7.63], [6.6, 9.69, 10.38], [3.84, 9.37, 1.36], [5.6, 0.65, 5.29], [9.16, 5.59, 4.07], [2.77, 8.63, 6.97], [0.36, 10.09, 8.09], [0.06, 6.85, 6.93], [8.86, 0.57, 9.87], [8.78, 3.43, 10.21], [6.02, 5.83, 5.39], [10.38, 6.3, 1.06], [4.9, 4.67, 8.08], [3.92, 10.26, 9.45], [9.52, 2.31, 7.51], [2.38, 5.56, 7.48], [9.07, 7.96, 9.06], [6.61, 3.65, 3.86], [4.01, 4.28, 3.36], [4.43, 7.45, 9.47], [8.21, 10.57, 6.55], [9.2, 8.41, 4.78], [7.09, 9.55, 2.97]], "O": [[9.41, 1.94, 0.48], [0.36, 2.49, 6.41], [0.41, 9.96, 2.01], [4.2, 2.6, 0.61], [3.21, 2.8, 3.64], [2.95, 1.17, 9.28], [3.15, 5.56, 2.72], [8.1, 9.46, 9.29], [6.99, 6.01, 1.1], [3.57, 8.15, 2.63], [3.77, 8.81, 8.38], [5.45, 4.69, 9.92], [1.97, 0.45, 3.93], [7.24, 3.13, 0.62], [8.16, 8.21, 3.38], [9.3, 6.18, 2.44], [8.03, 1.96, 8.71], [10.51, 9.54, 4.59], [5.76, 9.84, 4.15], [1.33, 6.94, 1.48], [7.46, 0.48, 0.46], [0.06, 10.58, 9.78], [8.52, 1.42, 5.51], [1.95, 1.51, 1.16], [9.24, 7.4, 0.19], [5.27, 7.22, 4.85], [4.16, 0.21, 2.25], [4.95, 4.48, 4.9], [9.79, 6.83, 5.24], [7.43, 5.18, 4.46], [1.87, 7.19, 6.78], [2.03, 3.53, 10.05], [6.25, 7.13, 9.38], [5.97, 2.29, 4.83], [10.18, 3.27, 8.93], [5.48, 2.96, 7.61], [9.59, 0.48, 7.57], [5.53, 3.97, 2.48], [3.97, 1.25, 5.89], [8.96, 3.95, 6.76], [3.91, 6.16, 8.31], [1.76, 10.18, 7.04], [8.21, 8.99, 6.03], [3.72, 6.84, 0.39], [4.91, 9.08, 10.56], [10.53, 8.4, 8.08], [3.41, 9.24, 5.43], [6.94, 8.77, 1.39], [10.26, 4.69, 0.28], [10.11, 4.18, 4.38], [5.58, 0.38, 9.27], [7.96, 0.49, 3.01], [10.29, 1.43, 3.52], [6.52, 0.45, 6.8], [0.76, 5.14, 6.53], [7.89, 4.88, 9.38], [8.06, 2.84, 3.13], [9.03, 6.59, 7.84], [1.19, 5.61, 8.87], [2.57, 9.66, 0.17], [6.36, 5.4, 7.09], [3.44, 4.16, 6.99]], "Si": [[6.69, 5.79, 10.15], [8.76, 1.61, 3.97], [0.45, 10.56, 3.48], [0.69, 4.3, 9.63], [2.83, 2.21, 10.48], [2.9, 6.78, 1.75], [10.49, 3.93, 5.91]]}}, "density": {"method": "The volume that VASP's r²SCAN+rVV10 gave after the learned potential's quench.", "known_error": "It was 4% from the measured density (root mean square) in 45 oxide glasses and dense films.", "g_per_cm3": 2.87}, "thermal_conductivity": {"method": "Calculated by the harmonic theory of Allen and Feldman, in r²SCAN+rVV10 without spin, by our plane-wave PAW DFT code. That relaxed the cell's atoms again at its volume, to 0.003 eV/Å, and found its force constants by perturbation theory, at 500 eV and Γ. They were interpolated to 4×4×4 wavevectors, with the long-ranged forces of the Born charges. A mode's diffusivity sums its couplings to the others by the heat flux, and we gave that sum's delta function a Gaussian's standard deviation of 1.5 meV, which is four spacings of the lower half of the modes. The modes have Bose–Einstein statistics, and the structure is frozen at every temperature. Anharmonicity, the long free paths of sound waves, any electrons' heat and a film's interfaces are left out.", "known_error": "It usually reads low, and it failed its check on films. For about 55 bulk oxide glasses at room temperature, it gave a median 0.8 of the measured value, and 0.65 to 1.1 for eight in ten. About a quarter of those were measured as diffusivities, which we multiplied by our own heat capacities. For 19 oxide and nitride films the median was 0.8 too, but that range was 0.5 to 1.6, and it predicted the changes between one laboratory's films no better than assuming none. In–Zn and In–Ga–Zn oxides read 0.45 to 0.75, and no oxide of Hf or Zr could be checked. Other temperatures are nearly unchecked, and the cold values can be much lower still, as Si₃N₄'s was at 100 K.", "at_300_k_w_per_m_k": 1.26, "along_x_y_and_z_at_300_k_w_per_m_k": [1.26, 1.3, 1.21], "by_temperature_w_per_m_k": {"100 K": 0.503, "150 K": 0.779, "200 K": 0.989, "250 K": 1.14, "300 K": 1.26, "400 K": 1.41, "500 K": 1.49, "600 K": 1.55}}, "dielectric_response": {"method": "Perturbation theory in r²SCAN+rVV10 by our DFT code, on a shifted 2×2×2 mesh, with the ions' part from the harmonic modes at Γ. One soft mode can dominate that part in a cell.", "known_error": "These weren't themselves checked against measurements. In 356 oxide cells both constants were a median 2% above those of a method in VASP, whose static constant erred by about 25% against measured oxides. That one was 1.6 to 1.8 times too high for five of nine films with much La or Zr, and only 0.4 to 0.6 of the four highest measured constants, those of Nb₂O₅, SrTa₂O₆, LaLuO₃ and a bismuth borate.", "electronic_dielectric_constant": 2.62, "static_dielectric_constant": 6.7, "mean_born_charges_e": {"Al": 2.73, "O": -1.76, "Si": 3.08}}, "run_times": ["r²SCAN+rVV10 relaxation, perturbation theory with a field and Allen–Feldman sums in our DFT code (101 atoms): 390 s on 16 vCPUs (AMD EPYC)."]}